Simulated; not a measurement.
{"formula": "C9H12N8", "space_group": "P-1", "property": "Bader charges", "method": {"name": "r²SCAN+rVV10, with Bader's analysis of the density", "program": "our DFT code", "known_error": "In our tests on over 100 crystals, our DFT code's and VASP's mean charges of an element differed by 0.01 e in the median, and by about 0.3 e at most, in perchlorates, where our DFT code's match a calculation with all the electrons."}, "notes": ["Sites are numbered by element in the order of the structure's list, and are given only where an element's atoms differ by 0.05 e or more.", "A Bader charge is not an oxidation state: in a salt it's usually smaller, and in an alloy it also counts how the atoms share the space.", "Our own script averages the atoms' charges, and gives any maximum of the density on a bond between two like atoms of a non-metal or metalloid to those atoms.", "The remaining notes are on the crystal's structure and ground state.", "In a crystal of molecules, the gap in r²SCAN+rVV10 was typically 35 to 45% narrower than by G₀W₀ in our tests."], "values": {"mean_charges_e": {"C": 0.89, "H": 0.25, "N": -1.37}, "charges_of_unlike_sites_e": {"C1": 0.46, "C2": -0.02, "C3": 0.02, "C4": 1.69, "C5": 0.6, "C6": 1.74, "C7": 1.71, "C8": -0.03, "C9": 1.8, "H1": 0.52, "H2": 0.08, "H3": 0.06, "H4": 0.13, "H5": 0.09, "H6": 0.07, "H7": 0.04, "H8": 0.51, "H9": 0.46, "H10": 0.51, "H11": 0.05, "H12": 0.5, "N1": -1.36, "N2": -1.44, "N3": -1.28, "N4": -1.41, "N5": -1.41, "N6": -1.44, "N7": -1.34, "N8": -1.31}, "mean_basin_volumes_Å3": {"C": 7.6, "H": 4.7, "N": 16.7}}, "structure": {"cell": {"a": 6.766, "b": 7.244, "c": 11.964, "alpha": 85.8, "beta": 78.97, "gamma": 64.12}, "sites": [["C", "2i", 0.0282, 0.1199, 0.2456], ["C", "2i", 0.0773, 0.6528, 0.7539], ["C", "2i", 0.112, 1.0011, 0.3352], ["C", "2i", 0.1421, 0.8136, 0.1405], ["C", "2i", 0.2146, 0.7871, 0.3217], ["C", "2i", 0.2302, 0.5437, 0.0248], ["C", "2i", 0.2986, 0.1758, 0.6139], ["C", "2i", 0.31, 0.6539, 0.4164], ["C", "2i", 0.424, 0.9779, 0.7685], ["H", "2i", 0.0175, 0.8942, 0.9199], ["H", "2i", -0.0178, 0.5958, 0.8196], ["H", "2i", 0.0849, 0.5932, 0.6715], ["H", "2i", 0.1075, 0.0724, 0.4126], ["H", "2i", 0.2114, 0.5694, 0.4498], ["H", "2i", 0.2454, 0.592, 0.7736], ["H", "2i", 0.3115, 0.7442, 0.4848], ["H", "2i", 0.3519, 0.1243, 0.9182], ["H", "2i", 0.4002, 0.3342, 0.2439], ["H", "2i", 0.4234, 0.2071, 0.3722], ["H", "2i", 0.4801, 0.5413, 0.3854], ["H", "2i", 0.5053, 0.8558, 0.9224], ["N", "2i", 0.0466, 0.0221, 0.1494], ["N", "2i", 0.1407, 0.7404, 0.0411], ["N", "2i", 0.2292, 0.6946, 0.2258], ["N", "2i", 0.258, 0.2186, 0.5217], ["N", "2i", 0.3039, 0.3699, 0.0005], ["N", "2i", 0.3262, 0.1581, 0.7185], ["N", "2i", 0.4179, 0.984, 0.88], ["N", "2i", 0.4817, 0.2041, 0.2863]], "relaxed_in": "r²SCAN+rVV10", "starting_structure": "a measured one from the Crystallography Open Database"}, "ground_state": {"method": "r²SCAN+rVV10", "program": "our DFT code", "energy_above_hull_meV_per_atom": 140, "magnetic_order": "none"}, "notes_on_the_results": {"notes": ["The remaining notes are on the crystal's structure and ground state.", "Its volume ends 8% smaller than in the measured structure from which it began. The calculation leaves out thermal and zero-point expansion."]}, "run_times": {"this_property": ["Our DFT code, r²SCAN+rVV10 single point with Bader charges (58 atoms, 90 k-points): 43 s on 16 vCPUs (AMD EPYC)."]}}